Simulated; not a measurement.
{"material": "amorphous SiO₂/largely crystalline HfO₂ with an oxide layer of Pa, at 3.6×10¹⁴ cations/cm²", "family": "thinner and thicker dipole layers between amorphous silica and largely crystalline hafnia", "design": {"dopant": "Pa", "codopant": null, "share": 50, "cations": 4}, "added_cations_1e14_per_cm2": {"Pa": 3.63}, "method": "Learned potentials made this structure. NEP89 quenched the two films, and PET-MAD relaxed them, and then, with every mass set to 25 u, melted the middle of the stack at 5000 K, held it at 3200 K for 4.5 ps, cooled it to 1400 K in 9 ps and then to 100 K, and relaxed it. r²SCAN at 500 eV (PAW, Γ point, dipole correction) then relaxed it for up to 12 steps, towards 0.12 eV/Å. Atoms tagged 0 stayed where the potentials put them, and those tagged 2 moved as one body. The undoped stacks' and crystalline oxides' values were calculated beforehand in the DFT code, with the same PAW files. A threshold shift is the vacuum step of a blank, which is the same stack with a layer of HfO₂, less this stack's. The blank's layer has as many cations as this one. What HSE06 adds to the blank is taken from a blank with eight. No cell was tested for whether bonds still join the silica to the hafnia.", "check_against_measurements": "At this dose the method failed its check. With La, Al and Y, mean shifts from the blank were 0.165 V off, where predicting no shift gives 0.166, though the three came out in the measured order. From the stack with no layer, which wasn't the check's zero, they were 0.05 V off. The measured values were interpolated or scaled from other doses, and the other elements and quantities are unchecked at this one. No measured shift was compared for Pa.", "limits": "There is no silicon channel, gate metal or fixed charge, and the layer was put at the interface by hand. The potentials have no explicit long-range electrostatics. PET-MAD's energies favour large dipoles more than r²SCAN's do, so it probably exaggerates differences between layers. The slab's free faces can set its gap. The melt's height is fixed by an assumed volume for each oxide, which the added thickness mostly repeats.", "note": "This is one small glass. Its step scatters from glass to glass by 0.6 to 1.2 V, depending on the layer, so only the mean of many is a prediction. A state's shares are as the DFT code divides it among the atoms, and another division would give other shares.", "zero_of_the_shifts": "The blank only adds HfO₂ to HfO₂, which should shift nothing, yet its vacuum step lies 0.21 ± 0.05 V from that of the stack with no layer, for an unknown cause. So the zero of these shifts is unsure by about that much, and those from the blank were mostly more negative than the measured ones.", "threshold_shift_of_all_cells_V": {"mean": -0.233, "standard_error": 0.067, "cells": 126, "mean_from_the_stack_with_no_layer": -0.027}, "r2SCAN": {"vacuum_step_hafnia_less_silica_eV": -1.131, "slab_gap_eV": 2.631, "highest_filled_state_shares": {"O": 0.95, "Si": 0.0, "Hf": 0.04, "Pa": 0.0}, "lowest_empty_state_shares": {"O": 0.12, "Si": 0.0, "Hf": 0.01, "Pa": 0.87}, "threshold_shift_V": -0.655, "largest_force_left_eV_per_angstrom": 0.08, "dopants": {"Pa": {"effective_coordination_number": 5.1, "oxygen_bond_angstrom": 2.17, "share_of_its_oxygens_on_Si": 0.45, "share_of_its_oxygens_on_Hf": 0.6}}, "Si_O_Si_bridges": 40, "oxygens_on_one_Si": 16, "O_O_bonds": 0}, "structure_from_the_learned_potentials": {"cell_angstrom": [10.5, 10.5, 28.0], "elements": "O O O O O Si Si O Si Si Si Si O O O O O O Si O O O Si O Si Si O Si Si O O O O O O Si O O O O Si O O O O Si Si Si O O O Si Si Si O O O O O O O Si O O O Si O O Si Si O O Hf O O O Hf Hf O O O O Hf O O Hf O O Hf O Hf O O O Hf O O O O O Hf Hf O O O O O O O Hf O O O O O O O Hf Hf Hf Hf O O O O O Hf O O Hf Hf O O Hf Hf O O Hf Hf O Hf Hf O O O O O O Pa O Pa O O O Pa O Pa O", "tags": "00011101110100101100001110110011101000110001010010101100001001111000111112211211212111211122221112222112222221121112112221112222221211211211122111111111111111", "positions_angstrom": [[0.65, 7.372, 8.628], [7.923, 1.244, 8.857], [8.606, 9.774, 5.844], [6.728, 0.66, 14.841], [2.135, 10.062, 13.664], [7.73, 6.949, 10.058], [7.054, 9.508, 6.287], [3.852, 5.416, 11.194], [8.651, 2.626, 9.098], [4.941, 5.082, 12.31], [3.577, 5.791, 7.219], [3.245, 9.248, 12.856], [9.646, 9.429, 8.152], [1.666, 3.479, 5.292], [8.966, 7.963, 10.123], [0.365, 2.667, 7.39], [0.266, 7.552, 13.173], [1.435, 6.107, 11.091], [6.63, 6.561, 7.022], [2.725, 1.775, 6.914], [2.504, 6.864, 6.62], [7.392, 6.573, 8.467], [3.027, 8.473, 17.573], [1.292, 1.314, 11.413], [7.758, 4.368, 11.46], [6.426, 0.661, 8.594], [5.389, 0.548, 9.789], [8.32, 4.19, 14.53], [10.016, 9.482, 6.584], [9.395, 3.806, 5.519], [10.046, 1.961, 9.666], [8.413, 5.664, 10.782], [6.935, 9.202, 18.451], [0.58, 0.2, 6.4], [3.682, 9.915, 11.427], [1.262, 1.297, 7.403], [8.175, 3.65, 7.832], [7.003, 2.709, 5.593], [8.014, 3.186, 10.439], [7.086, 5.093, 15.043], [0.353, 3.848, 6.243], [1.536, 0.612, 8.832], [5.041, 6.431, 7.311], [3.817, 2.006, 11.571], [3.737, 4.37, 6.473], [1.565, 6.735, 12.621], [5.783, 1.675, 5.902], [3.136, 2.977, 5.908], [8.208, 3.873, 12.922], [4.432, 2.27, 5.175], [3.269, 4.112, 15.848], [7.929, 3.869, 6.246], [2.547, 5.204, 10.264], [0.557, 0.758, 10.109], [6.676, 9.743, 7.859], [6.801, 7.912, 6.117], [5.627, 1.62, 7.537], [6.175, 0.134, 5.46], [10.212, 9.633, 15.487], [0.434, 5.36, 6.86], [0.163, 8.031, 6.167], [10.223, 8.548, 9.363], [0.253, 9.68, 10.416], [6.188, 4.661, 11.425], [5.235, 6.034, 16.918], [0.928, 6.899, 7.073], [2.892, 5.455, 8.65], [7.207, 5.324, 6.135], [4.68, 0.661, 11.203], [2.258, 2.574, 11.67], [2.091, 3.651, 10.452], [8.114, 6.98, 13.317], [8.824, 0.699, 15.004], [1.582, 0.102, 20.812], [10.326, 8.207, 22.822], [1.704, 1.664, 17.144], [5.093, 10.296, 18.705], [3.33, 1.518, 21.296], [5.178, 6.279, 13.422], [4.636, 9.268, 13.742], [6.831, 0.149, 22.767], [8.223, 2.755, 15.297], [10.328, 6.767, 21.299], [10.418, 9.388, 18.475], [2.192, 9.668, 16.804], [6.534, 7.661, 17.176], [5.078, 7.882, 21.008], [3.093, 9.27, 19.021], [3.633, 2.48, 17.311], [3.062, 4.137, 18.494], [5.079, 9.355, 22.397], [8.59, 5.353, 20.813], [3.329, 0.149, 22.768], [8.576, 7.879, 21.011], [1.539, 0.4, 15.341], [3.416, 1.311, 19.111], [0.105, 1.701, 14.795], [6.825, 8.208, 22.825], [5.078, 2.633, 21.005], [6.83, 5.398, 22.768], [5.079, 4.104, 22.396], [1.697, 5.676, 18.48], [5.139, 0.994, 17.154], [10.332, 5.398, 22.772], [3.329, 5.4, 22.77], [3.33, 8.209, 22.823], [8.59, 0.102, 20.813], [1.581, 5.352, 20.813], [10.331, 0.147, 22.77], [8.772, 10.385, 18.747], [9.723, 5.004, 14.711], [8.579, 2.63, 21.01], [3.435, 6.55, 19.254], [4.652, 8.628, 17.296], [8.158, 3.836, 17.946], [1.578, 7.88, 21.012], [10.263, 1.296, 19.231], [1.464, 0.216, 18.66], [3.327, 6.769, 21.297], [6.826, 6.769, 21.299], [1.579, 9.354, 22.398], [4.72, 3.861, 13.386], [2.811, 7.754, 12.519], [8.402, 0.764, 16.962], [5.084, 0.106, 20.812], [10.331, 2.957, 22.82], [8.579, 9.353, 22.398], [6.827, 2.959, 22.821], [1.582, 2.63, 21.008], [1.581, 4.103, 22.397], [8.601, 5.606, 18.556], [3.331, 2.958, 22.822], [6.751, 6.378, 19.062], [4.862, 5.176, 18.761], [6.828, 1.52, 21.297], [10.376, 6.304, 19.17], [6.887, 1.234, 19.126], [8.582, 4.104, 22.397], [6.989, 2.369, 17.287], [3.313, 1.499, 15.206], [5.112, 4.963, 15.166], [10.33, 1.517, 21.296], [5.08, 5.354, 20.811], [5.431, 3.373, 18.222], [8.413, 9.542, 13.69], [5.875, 0.665, 12.299], [5.596, 3.04, 15.754], [6.859, 8.165, 15.283], [6.512, 8.325, 13.121], [8.464, 6.918, 17.013], [9.386, 7.769, 14.736], [2.196, 7.151, 17.194], [1.938, 3.123, 13.138], [1.868, 5.691, 13.825], [1.239, 4.006, 15.02], [0.791, 4.722, 16.914], [5.122, 1.597, 14.152], [6.59, 7.642, 11.019]]}, "structure_after_r2SCAN": {"cell_angstrom": [10.5, 10.5, 28.0], "elements": "O O O O O Si Si O Si Si Si Si O O O O O O Si O O O Si O Si Si O Si Si O O O O O O Si O O O O Si O O O O Si Si Si O O O Si Si Si O O O O O O O Si O O O Si O O Si Si O O Hf O O O Hf Hf O O O O Hf O O Hf O O Hf O Hf O O O Hf O O O O O Hf Hf O O O O O O O Hf O O O O O O O Hf Hf Hf Hf O O O O O Hf O O Hf Hf O O Hf Hf O O Hf Hf O Hf Hf O O O O O O Pa O Pa O O O Pa O Pa O", "tags": "00011101110100101100001110110011101000110001010010101100001001111000111112211211212111211122221112222112222221121112112221112222221211211211122111111111111111", "positions_angstrom": [[0.65, 7.372, 8.628], [7.923, 1.244, 8.857], [8.606, 9.774, 5.844], [6.949, 0.709, 14.618], [2.195, 9.937, 13.524], [7.767, 6.952, 10.027], [7.054, 9.508, 6.287], [3.937, 5.378, 11.148], [8.664, 2.621, 9.084], [5.059, 5.093, 12.243], [3.577, 5.791, 7.219], [3.297, 9.068, 12.776], [9.646, 9.429, 8.152], [1.666, 3.479, 5.292], [8.954, 8.019, 10.112], [0.365, 2.667, 7.39], [0.294, 7.403, 13.073], [1.455, 5.866, 11.084], [6.63, 6.561, 7.022], [2.725, 1.775, 6.914], [2.504, 6.864, 6.62], [7.392, 6.573, 8.467], [3.319, 8.446, 17.431], [1.348, 1.275, 11.412], [7.873, 4.426, 11.388], [6.426, 0.661, 8.594], [5.366, 0.546, 9.76], [8.468, 4.204, 14.44], [10.016, 9.482, 6.584], [9.395, 3.806, 5.519], [10.056, 1.961, 9.691], [8.558, 5.685, 10.681], [7.217, 9.184, 18.312], [0.58, 0.2, 6.4], [3.741, 9.691, 11.325], [1.262, 1.297, 7.403], [8.175, 3.65, 7.832], [7.003, 2.709, 5.593], [8.015, 3.188, 10.416], [7.234, 5.079, 14.972], [0.353, 3.848, 6.243], [1.536, 0.612, 8.832], [5.041, 6.431, 7.311], [3.912, 1.777, 11.722], [3.737, 4.37, 6.473], [1.599, 6.573, 12.571], [5.783, 1.675, 5.902], [3.136, 2.977, 5.908], [8.355, 3.924, 12.832], [4.432, 2.27, 5.175], [3.424, 4.079, 15.724], [7.929, 3.869, 6.246], [2.636, 5.086, 10.239], [0.571, 0.754, 10.114], [6.676, 9.743, 7.859], [6.801, 7.912, 6.117], [5.627, 1.62, 7.537], [6.175, 0.134, 5.46], [10.377, 9.613, 15.31], [0.434, 5.36, 6.86], [0.163, 8.031, 6.167], [10.234, 8.556, 9.358], [0.272, 9.678, 10.42], [6.323, 4.8, 11.337], [5.457, 6.026, 16.79], [0.928, 6.899, 7.073], [2.892, 5.455, 8.65], [7.207, 5.324, 6.135], [4.728, 0.448, 11.193], [2.389, 2.474, 11.665], [2.355, 3.482, 10.378], [8.124, 7.009, 13.171], [9.039, 0.678, 14.839], [1.879, 0.099, 20.648], [10.623, 8.204, 22.658], [1.955, 1.629, 16.97], [5.377, 10.299, 18.538], [3.626, 1.516, 21.132], [5.259, 6.271, 13.371], [4.657, 9.077, 13.7], [7.127, 0.146, 22.603], [8.412, 2.748, 15.172], [10.624, 6.764, 21.135], [10.689, 9.401, 18.289], [2.48, 9.627, 16.644], [6.793, 7.63, 17.077], [5.374, 7.879, 20.845], [3.376, 9.254, 18.867], [3.881, 2.469, 17.175], [3.342, 4.123, 18.362], [5.375, 9.352, 22.233], [8.886, 5.35, 20.649], [3.625, 0.147, 22.604], [8.872, 7.876, 20.847], [1.699, 0.295, 15.212], [3.704, 1.303, 18.945], [0.311, 1.689, 14.689], [7.121, 8.205, 22.661], [5.375, 2.63, 20.841], [7.127, 5.395, 22.604], [5.375, 4.102, 22.232], [1.975, 5.664, 18.352], [5.371, 0.958, 16.944], [10.628, 5.396, 22.608], [3.625, 5.397, 22.606], [3.626, 8.206, 22.659], [8.886, 0.099, 20.649], [1.878, 5.349, 20.649], [10.627, 0.144, 22.606], [9.048, 10.403, 18.583], [9.872, 5.001, 14.654], [8.876, 2.628, 20.846], [3.737, 6.541, 19.092], [4.939, 8.622, 17.143], [8.418, 3.813, 17.794], [1.875, 7.877, 20.848], [10.549, 1.299, 19.057], [1.739, 0.2, 18.512], [3.624, 6.767, 21.134], [7.123, 6.766, 21.135], [1.876, 9.352, 22.234], [4.929, 3.81, 13.264], [2.828, 7.596, 12.416], [8.614, 0.739, 16.784], [5.38, 0.103, 20.648], [10.627, 2.955, 22.656], [8.876, 9.351, 22.234], [7.124, 2.956, 22.657], [1.878, 2.627, 20.844], [1.878, 4.101, 22.233], [8.915, 5.574, 18.394], [3.628, 2.955, 22.658], [7.055, 6.349, 18.886], [5.143, 5.146, 18.626], [7.124, 1.518, 21.133], [10.662, 6.331, 19.017], [7.152, 1.228, 18.942], [8.879, 4.101, 22.233], [7.233, 2.375, 17.116], [3.464, 1.432, 14.975], [5.239, 4.966, 15.06], [10.627, 1.514, 21.132], [5.376, 5.352, 20.647], [5.686, 3.344, 18.061], [8.555, 9.508, 13.548], [5.956, 0.314, 12.245], [5.743, 3.014, 15.611], [7.151, 8.198, 15.193], [6.625, 8.432, 13.006], [8.729, 6.879, 16.837], [9.425, 7.705, 14.62], [2.494, 7.119, 17.05], [2.064, 3.133, 13.074], [1.947, 5.608, 13.822], [1.368, 3.931, 14.992], [0.963, 4.669, 16.886], [5.277, 1.567, 14.072], [6.603, 7.629, 10.972]]}, "run_times": ["melt and quench of 2 cells with the learned potential PET-MAD, 64 runs (158 atoms): 2,570 to 5,644 s each on 4 vCPUs (AMD EPYC, Intel Xeon).", "r²SCAN relaxation, 128 runs (158 atoms): 248 to 4,506 s each on 16 vCPUs (AMD EPYC, Intel Xeon).", "HSE06 single point, 4 runs (158 atoms): 393 to 903 s each on 16 vCPUs (AMD EPYC, Intel Xeon)."]}